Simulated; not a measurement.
{"material": "amorphous SiO₂/largely crystalline HfO₂ with an oxide layer of 50% Dy and 50% Hg", "family": "dipole layers between amorphous silica and largely crystalline hafnia", "design": {"dopant": "Hg", "codopant": "Dy", "share": 50}, "added_cations_1e14_per_cm2": {"Dy": 3.63, "Hg": 3.63}, "method": "Learned potentials made this structure. NEP89 quenched the two films, and PET-MAD relaxed them, and then, with every mass set to 25 u, melted the middle of the stack at 5000 K, held it at 3200 K for 4.5 ps, cooled it to 1400 K in 9 ps and then to 100 K, and relaxed it. r²SCAN in our DFT code at 500 eV (PAW, Γ point, dipole correction) then relaxed it for up to 12 steps, towards 0.12 eV/Å. Atoms tagged 0 stayed where the potentials put them, and those tagged 2 moved as one body. The undoped stacks' and crystalline oxides' values were calculated beforehand in our DFT code, with the same PAW files. A threshold shift is the vacuum step of a blank, which is the same stack with a layer of HfO₂, less this stack's. The learned potential is poor for open 4f shells, so it melted Y in place of Dy, and only the DFT relaxation tells the two apart. There Dy is trivalent, with its 4f electrons held in the core, so their levels are left out of the gap.", "check_against_measurements": "This method missed its check: for six elements, differences between mean shifts were 0.32 V off, where 0.25 was allowed and predicting no change gives 0.44. That supports a large change's direction, and not its size. The other quantities are unchecked. Measured with Dy alone, in other stacks: about −0.25 V from a 1 nm cap, of which an unknown share reached the interface (Van Elshocht et al., Journal of Vacuum Science and Technology B 27, 209, 2009). No measured shift was compared for Hg.", "limits": "There is no silicon channel, gate metal or fixed charge, and the layer was put at the interface by hand. The potentials have no explicit long-range electrostatics. PET-MAD's energies favour large dipoles more than r²SCAN's do, so it probably exaggerates differences between layers. The slab's free faces can set its gap. The melt's height is fixed by an assumed volume for each oxide, which the added thickness mostly repeats.", "note": "This is one small glass. Its step scatters from glass to glass by 0.6 to 1.2 V, depending on the layer, so only the mean of many is a prediction. A state's shares are as our DFT code divides it among the atoms, and another division would give other shares.", "caution": "Some of these results are doubtful; see the notes after them.", "zero_of_the_shifts": "The blank only adds HfO₂ to HfO₂, which should shift nothing, yet its vacuum step lies 0.26 ± 0.05 V from that of the stack with no layer, for an unknown cause. So the zero of these shifts is unsure by about that much, and those from the blank were mostly more negative than the measured ones.", "left_out_of_the_mean_because": "the gap was under 0.2 eV", "r2SCAN": {"vacuum_step_hafnia_less_silica_eV": -1.696, "slab_gap_eV": 0.02, "highest_filled_state_shares": {"O": 0.91, "Si": 0.01, "Hf": 0.03, "Hg": 0.05, "Dy": 0.0}, "lowest_empty_state_shares": {"O": 0.87, "Si": 0.01, "Hf": 0.03, "Hg": 0.09, "Dy": 0.0}, "threshold_shift_V": 0.006, "largest_force_left_eV_per_angstrom": 0.09, "dopants": {"Dy": {"effective_coordination_number": 5.71, "oxygen_bond_angstrom": 2.292, "share_of_its_oxygens_on_Si": 0.59, "share_of_its_oxygens_on_Hf": 0.64}, "Hg": {"effective_coordination_number": 2.69, "oxygen_bond_angstrom": 2.188, "share_of_its_oxygens_on_Si": 0.75, "share_of_its_oxygens_on_Hf": 0.42}}, "Si_O_Si_bridges": 40, "oxygens_on_one_Si": 16, "O_O_bonds": 0}, "structure_from_the_learned_potentials": {"cell_angstrom": [10.5, 10.5, 29.0], "elements": "O O O O O O O O O Si O O Si Si O Si Si Si O O O O O O O Si O O O O O Si O O O O O O O O O O Si Si Si O Si O O O Si O O O Si Si O O Si Si Si O Si O Si Si O O Si O Si Si O Hf O O O O O O O Hf Hf O O O Hf Hf O Hf O O O Hf Hf O Hf O O O Hf O O O O O O Hf O O O O Hf O O Hf O Hf Hf O O O O Hf O Hf O O O O O Hf O Hf Hf O Hf Hf O Hf O Hf O O Hg O Hg O Dy Hg Hg O O O O Dy O Dy O O Dy O", "tags": "100100010010101110101101110110001101111000110010000000101110111110110000222121121221112121122211111112121211212221111122122112111222221221222122111111111111111111", "positions_angstrom": [[3.687, 2.55, 12.75], [7.977, 2.748, 6.856], [0.426, 9.484, 7.439], [2.158, 7.885, 11.773], [2.584, 2.646, 5.729], [4.185, 0.449, 6.19], [9.515, 9.741, 5.252], [1.628, 5.951, 9.857], [2.039, 4.202, 7.755], [7.746, 1.691, 8.052], [10.313, 7.171, 11.445], [6.371, 1.012, 7.595], [2.66, 1.339, 9.448], [0.568, 9.525, 5.812], [5.778, 3.605, 13.608], [5.349, 5.216, 9.721], [1.3, 6.59, 11.297], [9.56, 9.828, 8.226], [6.591, 10.328, 10.04], [1.297, 8.131, 5.315], [8.533, 6.4, 9.964], [4.249, 0.875, 9.477], [8.597, 4.931, 5.615], [7.995, 8.348, 11.717], [7.648, 2.14, 9.633], [2.723, 5.703, 13.529], [0.085, 3.268, 6.227], [8.184, 2.704, 14.657], [5.822, 6.544, 10.428], [8.351, 9.051, 7.471], [9.152, 0.88, 8.056], [5.559, 10.349, 6.848], [7.014, 6.742, 17.323], [6.433, 9.647, 13.246], [2.138, 6.81, 7.49], [2.458, 2.85, 9.999], [9.539, 9.042, 9.673], [6.03, 1.843, 11.727], [2.695, 4.78, 14.834], [9.245, 4.48, 8.199], [2.243, 1.184, 7.881], [7.773, 6.522, 7.566], [9.077, 7.779, 10.616], [6.322, 6.309, 15.897], [9.147, 3.828, 6.69], [1.614, 5.299, 5.432], [5.11, 3.108, 12.168], [8.038, 7.598, 5.229], [1.598, 0.23, 5.479], [6.657, 4.666, 8.826], [1.607, 3.85, 6.237], [4.051, 5.562, 8.749], [10.165, 6.702, 6.595], [6.602, 9.758, 5.708], [7.135, 1.13, 10.807], [1.216, 6.734, 6.155], [1.845, 0.367, 10.458], [7.169, 5.094, 15.21], [5.063, 9.948, 9.586], [2.69, 1.112, 6.312], [6.843, 3.532, 14.896], [1.566, 5.4, 12.397], [7.968, 9.681, 12.749], [4.477, 9.062, 10.758], [2.398, 8.456, 13.277], [8.066, 5.465, 8.746], [5.047, 4.08, 10.887], [9.032, 9.579, 13.924], [8.619, 6.443, 6.193], [5.19, 9.317, 8.08], [2.451, 5.576, 8.503], [8.099, 9.102, 5.859], [5.632, 4.081, 21.954], [4.162, 7.581, 23.341], [2.866, 2.334, 23.716], [7.23, 4.114, 18.134], [5.308, 9.331, 23.766], [6.958, 5.929, 20.093], [4.912, 5.619, 16.481], [8.161, 4.082, 21.764], [2.05, 2.297, 19.949], [6.748, 5.831, 22.244], [1.498, 2.334, 22.241], [5.907, 2.806, 16.07], [9.483, 5.867, 19.551], [1.897, 7.59, 18.11], [1.499, 9.333, 22.239], [2.828, 4.277, 19.587], [0.06, 2.331, 23.768], [5.7, 9.508, 18.47], [6.281, 9.536, 16.572], [2.867, 9.336, 23.713], [2.865, 5.837, 23.715], [4.162, 0.581, 23.344], [8.466, 4.207, 19.704], [7.272, 0.655, 18.248], [6.131, 2.372, 18.171], [4.188, 5.816, 19.883], [1.924, 4.199, 17.864], [4.664, 3.692, 18.689], [5.224, 9.46, 14.953], [2.912, 7.583, 21.756], [1.709, 9.353, 20.1], [5.307, 5.83, 23.766], [4.706, 0.882, 18.525], [8.116, 5.834, 23.72], [10.037, 0.507, 18.116], [2.204, 10.392, 15.712], [0.382, 4.084, 21.954], [6.959, 9.071, 19.954], [0.383, 7.583, 21.953], [0.06, 9.333, 23.766], [9.413, 7.582, 23.346], [1.683, 9.806, 13.767], [2.094, 0.254, 17.902], [5.659, 5.618, 18.516], [2.136, 7.145, 14.257], [0.484, 9.196, 18.293], [4.161, 4.08, 23.344], [8.162, 0.583, 21.762], [9.549, 9.258, 19.936], [8.118, 2.335, 23.721], [8.163, 7.582, 21.762], [3.05, 0.44, 19.646], [1.756, 5.878, 20.219], [6.749, 2.333, 22.246], [4.104, 0.652, 14.961], [9.633, 2.622, 19.394], [3.548, 8.822, 15.987], [2.912, 0.583, 21.758], [5.634, 0.583, 21.954], [9.414, 0.581, 23.345], [0.383, 0.583, 21.95], [1.497, 5.834, 22.24], [3.14, 7.568, 19.68], [5.308, 2.332, 23.771], [6.75, 9.332, 22.244], [8.693, 0.708, 19.59], [5.636, 7.582, 21.953], [9.412, 4.082, 23.348], [8.117, 9.335, 23.719], [8.449, 7.566, 19.505], [2.909, 4.083, 21.76], [0.059, 5.833, 23.769], [8.87, 8.81, 15.799], [4.707, 7.603, 18.264], [3.317, 0.349, 12.1], [1.818, 1.894, 15.798], [5.49, 7.614, 12.18], [9.64, 2.712, 13.199], [0.994, 2.78, 11.454], [9.256, 8.142, 17.729], [7.051, 2.382, 20.134], [0.712, 9.248, 16.276], [3.976, 8.817, 13.315], [2.96, 6.761, 16.403], [4.13, 6.007, 12.876], [0.872, 2.278, 17.815], [8.265, 0.539, 11.838], [5.998, 7.434, 14.787], [3.73, 2.826, 15.046], [4.226, 9.34, 19.967]]}, "structure_after_r2SCAN": {"cell_angstrom": [10.5, 10.5, 29.0], "elements": "O O O O O O O O O Si O O Si Si O Si Si Si O O O O O O O Si O O O O O Si O O O O O O O O O O Si Si Si O Si O O O Si O O O Si Si O O Si Si Si O Si O Si Si O O Si O Si Si O Hf O O O O O O O Hf Hf O O O Hf Hf O Hf O O O Hf Hf O Hf O O O Hf O O O O O O Hf O O O O Hf O O Hf O Hf Hf O O O O Hf O Hf O O O O O Hf O Hf Hf O Hf Hf O Hf O Hf O O Hg O Hg O Dy Hg Hg O O O O Dy O Dy O O Dy O", "tags": "100100010010101110101101110110001101111000110010000000101110111110110000222121121221112121122211111112121211212221111122122112111222221221222122111111111111111111", "positions_angstrom": [[3.711, 2.58, 12.673], [7.977, 2.748, 6.856], [0.426, 9.484, 7.439], [2.17, 7.954, 11.777], [2.584, 2.646, 5.729], [4.185, 0.449, 6.19], [9.515, 9.741, 5.252], [1.653, 5.961, 9.869], [2.039, 4.202, 7.755], [7.746, 1.691, 8.052], [10.337, 7.169, 11.438], [6.371, 1.012, 7.595], [2.753, 1.404, 9.396], [0.568, 9.525, 5.812], [5.799, 3.618, 13.531], [5.361, 5.252, 9.69], [1.338, 6.635, 11.296], [9.56, 9.828, 8.226], [6.644, 10.324, 10.034], [1.297, 8.131, 5.315], [8.524, 6.406, 9.975], [4.304, 0.892, 9.455], [8.597, 4.931, 5.615], [8.046, 8.379, 11.737], [7.661, 2.162, 9.621], [2.821, 5.784, 13.497], [0.085, 3.268, 6.227], [8.206, 2.731, 14.532], [5.829, 6.607, 10.364], [8.351, 9.051, 7.471], [9.152, 0.88, 8.056], [5.559, 10.349, 6.848], [7.345, 6.927, 16.94], [6.494, 9.792, 13.182], [2.138, 6.81, 7.49], [2.576, 2.914, 9.945], [9.564, 9.04, 9.672], [6.051, 1.848, 11.677], [2.838, 4.852, 14.797], [9.245, 4.48, 8.199], [2.243, 1.184, 7.881], [7.773, 6.522, 7.566], [9.099, 7.782, 10.613], [6.471, 6.458, 15.659], [9.147, 3.828, 6.69], [1.614, 5.299, 5.432], [5.145, 3.126, 12.094], [8.038, 7.598, 5.229], [1.598, 0.23, 5.479], [6.657, 4.666, 8.826], [1.607, 3.85, 6.237], [4.051, 5.562, 8.749], [10.165, 6.702, 6.595], [6.602, 9.758, 5.708], [7.19, 1.139, 10.789], [1.216, 6.734, 6.155], [1.913, 0.584, 10.538], [7.226, 5.206, 14.942], [5.12, 9.962, 9.567], [2.69, 1.112, 6.312], [6.922, 3.629, 14.762], [1.643, 5.455, 12.399], [8.041, 9.744, 12.731], [4.498, 9.101, 10.746], [2.47, 8.53, 13.273], [8.066, 5.465, 8.746], [5.072, 4.13, 10.859], [9.106, 9.631, 13.908], [8.619, 6.443, 6.193], [5.19, 9.317, 8.08], [2.451, 5.576, 8.503], [8.099, 9.102, 5.859], [6.088, 4.48, 21.909], [4.618, 7.981, 23.296], [3.323, 2.734, 23.671], [7.653, 4.48, 18.053], [5.765, 9.73, 23.722], [7.413, 6.341, 20.0], [5.081, 5.966, 16.448], [8.618, 4.482, 21.719], [2.492, 2.68, 19.829], [7.205, 6.23, 22.2], [1.954, 2.733, 22.196], [6.032, 3.047, 16.032], [9.944, 6.208, 19.548], [2.374, 7.94, 18.124], [1.955, 9.732, 22.194], [3.296, 4.634, 19.513], [0.516, 2.73, 23.723], [6.187, 9.965, 18.456], [6.534, 9.771, 16.49], [3.324, 9.735, 23.669], [3.322, 6.236, 23.67], [4.618, 0.98, 23.299], [8.882, 4.545, 19.648], [7.686, 1.04, 18.115], [6.521, 2.76, 18.1], [4.621, 6.202, 19.806], [2.384, 4.65, 17.756], [5.11, 4.091, 18.665], [5.38, 9.526, 14.948], [3.368, 7.982, 21.712], [2.191, 9.724, 20.069], [5.763, 6.23, 23.722], [5.105, 1.292, 18.464], [8.573, 6.233, 23.675], [10.46, 0.826, 18.133], [2.419, 10.524, 15.672], [0.838, 4.483, 21.91], [7.504, 9.626, 19.95], [0.839, 7.983, 21.909], [0.517, 9.732, 23.722], [9.869, 7.982, 23.302], [1.796, 9.897, 13.769], [2.495, 0.506, 17.842], [6.12, 6.021, 18.403], [2.232, 7.21, 14.246], [0.893, 9.519, 18.337], [4.617, 4.48, 23.3], [8.618, 0.982, 21.717], [10.069, 9.596, 19.982], [8.574, 2.734, 23.676], [8.62, 7.981, 21.717], [3.471, 0.81, 19.595], [2.233, 6.267, 20.147], [7.206, 2.732, 22.202], [4.269, 0.736, 14.891], [10.041, 2.977, 19.313], [3.712, 8.864, 15.927], [3.368, 0.982, 21.713], [6.09, 0.982, 21.91], [9.871, 0.98, 23.3], [0.84, 0.982, 21.906], [1.953, 6.234, 22.196], [3.672, 7.985, 19.639], [5.765, 2.731, 23.726], [7.206, 9.732, 22.199], [9.058, 1.029, 19.55], [6.092, 7.981, 21.908], [9.868, 4.481, 23.303], [8.574, 9.734, 23.674], [8.927, 7.921, 19.634], [3.366, 4.482, 21.715], [0.515, 6.232, 23.724], [9.084, 9.019, 15.838], [5.411, 8.016, 18.389], [3.589, 0.359, 12.117], [2.027, 2.043, 15.765], [5.591, 7.684, 12.159], [9.763, 2.731, 13.188], [1.15, 2.795, 11.494], [9.486, 8.569, 17.805], [7.489, 2.743, 20.058], [0.934, 9.384, 16.305], [4.055, 8.893, 13.282], [2.974, 6.708, 16.397], [4.217, 6.086, 12.828], [1.275, 2.585, 17.805], [8.35, 0.58, 11.796], [6.143, 7.57, 14.548], [3.901, 2.915, 14.97], [4.711, 9.775, 19.927]]}, "notes_on_the_results": {"known_limit": "Where our DFT code holds a lanthanide's 4f shell in the core, it uses pslibrary's PAW files with an added f projector. That projector was set by agreement with VASP, so a repeat in VASP isn't wholly independent. "}, "run_times": ["melt and quench of 2 cells with the learned potential PET-MAD, 64 runs (162 atoms): 2,277 to 5,205 s each on 4 vCPUs (AMD EPYC, Intel Xeon).", "r²SCAN relaxation in our DFT code, 122 runs (162 atoms): 187 to 1,549 s each on 16 vCPUs (AMD EPYC, Intel Xeon).", "HSE06 single point in our DFT code, 3 runs (162 atoms): 560 to 1,473 s each on 16 vCPUs (AMD EPYC, Intel Xeon)."]}